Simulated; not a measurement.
{"formula": "Pd7InAs2", "space_group": "I4/mmm", "property": "optical response and colour of a metal", "method": {"name": "r²SCAN", "program": "dft", "known_error": "In our tests on 21 metals, its reflectance near 633 nm missed the measured one by 4 percentage points in the median, but by 19 to 28 in copper, TiN and AuAl₂, and in an earlier test by 38 in VN."}, "notes": ["The spectrum is that of independent particles, without local fields or spin–orbit coupling. The free electrons' damping isn't calculated, but taken as 0.1 eV. The transitions between bands are smeared by 0.1 eV, and their lifetimes, which would smooth peaks and dips, are left out.", "A reflectance is a flat surface's at normal incidence, and the colour is that of its mirror reflection in daylight. They and ε are means over polarisations. The film is free-standing and has that mean ε, and the sunlight is AM1.5G. The sphere is far smaller than the wavelength, and a value for a range is a mean over photon energy.", "The lowest plasmon is taken as the first energy at which ε₁ rises through zero with an ε₂ under 2, or under 5 if that zero is sharp."], "values": {"unscreened_plasma_energy_of_free_electrons_eV": 4.26, "least_unscreened_plasma_energy_over_polarisations_eV": 4.18, "polarisation_of_plasmon_and_onset": "none, as they are those of the mean ε", "lowest_plasmon_eV": null, "interband_onset_eV": null, "reflectance_percent": {"450 nm": 53, "550 nm": 59, "633 nm": 63, "650 nm": 64}, "permittivity_at_633_nm": {"ε1": -8.5, "ε2": 19}, "interband_ε2": {"0.5 eV": 49, "0.75 eV": 38, "1 eV": 41, "1.25 eV": 44, "1.5 eV": 29, "2 eV": 18, "3 eV": 9.9, "5 eV": 5.8}, "plasmonic_quality_−ε1/ε2_at_633_nm": 0.46, "colour_CIELAB": {"L*": 81, "a*": 1, "b*": 6, "C*": 6}, "sunlight_absorbed_by_an_opaque_piece_percent": 38, "daylight_through_a_10_nm_film_percent": 27, "width_of_hyperbolic_range_eV": 0.0, "absorption_of_a_small_sphere_in_water_um2_per_um3": {"400 to 700 nm": 20, "700 to 1350 nm": 4.2}, "mean_interband_ε2_from_800_to_2500_nm": 40}, "structure": {"cell": {"a": 4.028, "c": 20.218}, "sites": [["Pd", "2a", 0, 0, 0], ["Pd", "4d", 0, 0.5, 0.25], ["Pd", "8g", 0, 0.5, 0.1002], ["In", "2b", 0, 0, 0.5], ["As", "4e", 0, 0, 0.1716]], "relaxed_in": "r²SCAN", "starting_structure": "a calculated one from the Alexandria database"}, "ground_state": {"method": "r²SCAN", "program": "dft", "energy_above_hull_meV_per_atom": 25, "magnetic_order": "none"}, "notes_on_the_results": {"notes": ["The free electrons' plasma energy is 4.26 eV (4.2 across c and 4.4 along c). The mean ε₁ first rises through zero at 0.80 eV, but with an ε₂ of 42 that is too damped to count as a plasmon. The mean ε has no plasmon up to 24 eV.", "Up to 8 eV, the mean ε₂ of the transitions between bands has a local peak of 51 at 1.1 eV. It is already over 1 at 0.3 eV, the lowest energy that is looked at, so no onset is given.", "The absorption of a small sphere of it in water has no strong, clear peak between 0.5 and 5 eV, but rises to 79 μm² per μm³ by 5 eV. The sphere's plasmon needs ε₁ near −3.5 and a small ε₂.", "From 7.14 eV to 8 eV, the highest that is looked at, ε₁ is negative for one polarisation and positive for another, and that is the widest of several such stretches. But to count as hyperbolic it has to be larger in size than ε₂ in both, and no such range is 0.05 eV wide. Within that stretch it comes nearest at 7.40 eV, where ε is 0.41 + 4.4i across c and −0.33 + 4.4i along c."]}, "run_times": {"this_property": ["r²SCAN single point with independent-particle optics (10 atoms, 512 k-points, 173 bands, k·p interpolation between the k-points): 2.8 min on 4 vCPUs (AMD EPYC)."]}}